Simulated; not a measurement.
{"formula": "Cs3CrSe4", "space_group": "Aem2", "property": "magnetic ground state among collinear orders", "method": {"name": "r²SCAN+rVV10", "program": "dft", "known_error": "On metals of V to Ni other than oxides and halides in our tests, it told rightly whether a magnet has a net moment or is an antiferromagnet in 82 of 96, made strong magnets' net moments 14% too large on average, and gave moments to 13 of 22 that have no magnetic order. Its competing phases and elements may have used any of our builds. Put on one zero, their energies agreed within 0.13 meV per atom in nine of ten, but about one magnetic run in fifty ended in another state."}, "notes": ["The moments are spins alone, and a site's is that within a sphere whose radius is about 0.4 of its atom's shortest bond.", "A label such as Se3 counts that element's sites, in the structure's order.", "The polarisation is averaged over about 0.1 eV.", "Without a U, r²SCAN+rVV10 can turn an insulating sulfide or selenide with moments into a metal, as r²SCAN did GaV₄S₈ in our tests, though most such metals had no gap in HSE06 either.", "r²SCAN+rVV10 can give a metal moments that are too large, or that the real one lacks, and can choose the wrong order."], "caution": "Some of these results are doubtful; see the notes after them.", "structure": {"cell": {"a": 12.828, "b": 10.902, "c": 8.566}, "sites": [["Cs", "4a", 0, 0, 0], ["Cs", "4b", 0.5, 0, 0.1669], ["Cs", "4c", 0.2096, 0.25, 0.1484], ["Cr", "4c", 0.2468, 0.25, 0.6445], ["Se", "4c", 0.0836, 0.25, 0.7526], ["Se", "4c", 0.3729, 0.25, 0.8283], ["Se", "8d", 0.2648, 0.0817, 0.494]], "relaxed_in": "r²SCAN+rVV10", "starting_structure": "a calculated one, made by putting other elements into a structure from the Materials Project or the Crystallography Open Database and relaxing it with the learned potential PET-OMat"}, "values": {"magnetic_order": "ferromagnetic", "kind_of_order_is_decided_in_this_method": false, "net_moment_μB_per_formula_unit": 1.0, "magnetisation_T": 0.039, "site_moments_μB": {"Cr": 1.34, "Se3": -0.07, "Se2": -0.07, "Se1": -0.05}, "spin_polarisation_at_fermi_level_percent": 100, "whole_band_gap_of_the_insulating_spin_eV": 1.95, "list_of_orders_from_another_structure_or_filling": [{"order": "parallel spins", "energy_meV_per_magnetic_atom": 0}, {"order": "spins opposed in 1/4 of the Cr–Cr pairs at 7.32 Å", "energy_meV_per_magnetic_atom": 13.4}, {"order": "spins opposed in all of the Cr–Cr pairs at 7.32 Å", "energy_meV_per_magnetic_atom": 16.9}, {"order": "spins opposed in half of the Cr–Cr pairs at 7.32 Å", "energy_meV_per_magnetic_atom": 21}]}, "ground_state": {"method": "r²SCAN+rVV10", "program": "dft", "energy_above_hull_meV_per_atom": 96}, "notes_on_the_results": {"notes": ["By their coarse meshes of k-points, the list's energies can be several meV off.", "The runs in the list of orders had another structure, spin state or filling of the orbitals than the ground state, so their energies don't measure the coupling of its spins.", "The crystal's relaxation began in space group I-43m with 8 atoms in the primitive cell, and didn't keep that symmetry.", "Another structure of this formula, one from Alexandria in space group Pnma, lies 65 meV per atom below the crystal.", "The magnetic order is undecided, since the lowest states are too close to rank with confidence. One of them has opposed spins and no net moment, and the values are for another.", "This is the lowest state found from 12 collinear starts. The list's distances and energies, per Cr, are from rougher runs with fewer k-points, on the structure to which parallel spins first relaxed. With the two compared states relaxed and with the full k-points, the best other state lies 3.8 meV per Cr higher. The best other state turns over less often than the simplest orders do, as with two layers up and two down, or unevenly, as with one spin in four. Against parallel spins, the lowest of the simplest lies at +16.9 meV per Cr in the rougher runs. The list leaves out the state without moments, which lies at +411.", "Parallel spins gain 120 meV per Cr on leaving the crystal's symmetry, under which the electrons share a degenerate level's orbitals equally. That comes from filling some of those orbitals rather than others, together with the distortion, and mostly from the filling if the atoms hardly move.", "The ground state's Fermi level lies about 0.3 eV below a gap of about 0.8 eV, with 2 holes between them for every 16 atoms. It is a half-metal, with its gap in the minority spin."]}}